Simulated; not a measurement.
{"molecule": "ZrCl3(OiPr)", "what": "How trichloro(isopropoxo)zirconium ionises, takes up an electron and breaks into ions, in the gas", "formula": "C3H7Cl3OZr", "ligands": {"OiPr": "isopropoxo"}, "about": "Each species is calculated as one molecule in vacuum, in its lowest form found. Molecules are chosen to fill series, and some have never been made.", "series": ["The ions of MCl3(OiPr), in the gas", "The ions of ZrCl3X, in the gas", "The ions of ZrClₙ(OiPr), in the gas", "The ions of ZrCl₄₋ₙ(OiPr)ₙ, in the gas", "Ions by the loss of Cl from MCl3(OiPr), in the gas", "Ions by the loss of Cl from ZrCl3X, in the gas", "Ions by the loss of OiPr from MCl3(OiPr), in the gas", "Ions by the loss of X from ZrCl3X, in the gas", "Ions by the loss of OiPr from ZrClₙ(OiPr), in the gas"], "method": {"program": "PySCF 2.15.1, with density fitting. Our own code converges most of its orbitals, by direct minimisation, moves the atoms, and does some of its sums in a faster order.", "structures": "Relaxed in ωB97X-D3(BJ) and def2-TZVP (def2-SVP on C and H past 12 atoms), with core potentials beyond Kr, and with diffuse s and p functions for an anion. Differences of its forces gave the harmonic vibrations. Hirshfeld's charges and spins rest on spherical, spin-restricted Hartree–Fock atoms in their ground configurations, with fractional fillings.", "search": "A neutral's shapes, conformers and spins were searched with the learned potential OrbMol-v2, and then with DFT. Each ion was relaxed in its likely spins, first in def2-SVP, from the neutral's structure, from forms that the potential proposed and, with up to 8 atoms, from stretched and bent ones. It's the lowest form that any start reached, even if its bonds changed. Other isomers weren't searched for, and may lie lower.", "energies": "Differences of single points on those structures, with all electrons and scalar relativity (X2C), in x2c-TZVPPall with diffuse s, p and d functions (on H, x2c-TZVPall with a diffuse s). Each electronic state is the lowest found in ωB97X-D3(BJ), and the other methods start from it. Open shells are unrestricted, and so is a singlet where that was found to lower it. The main method is ωB97M-V, whose VV10 term is added after convergence, and B2GP-PLYP is a double hybrid. Each species has the spin that is lowest in ωB97M-V, unless all three other functionals put another lower. PBE0, and r²SCAN more so, tend to spread a hole or an extra electron too widely, which makes such ions too stable. An anion counts only if it holds its electron, in ωB97M-V and at its own structure, since the energy of one that doesn't depends on the basis.", "shared_terms": "Every method's value includes the same spin–orbit shift, from two-component X2C with Boettger's screening, in a split-valence basis, with 30% exact and 70% non-collinear Slater exchange, whose spin part is scaled where a transition metal's spin would otherwise change. In tests that scaling itself lowered a state by up to 0.14 eV (2% of an ionisation energy), and which states had it isn't recorded. The shift can also miss much of a degenerate level's lowering, which matters most in small radicals of heavy metals. Adiabatic values and thresholds are for 0 K, with the same unscaled zero-point energies. Vertical ones have none. An affinity is positive where the anion lies below the neutral.", "neutrals_whose_search_was_refined_in_PBE0-D3(BJ)_in_dft": ["ZrCl3(OiPr)", "ZrCl2(OiPr)", "ZrCl3", "OiPr"]}, "checks_against_measurements": ["On 24 measured vertical ionisation energies of transition metals' compounds (d⁰ and d¹⁰ halides and oxides, metallocenes and two carbonyls), ωB97M-V is off by a mean of 0.22 eV (2.3%), which passes the limit of 5% that was set beforehand, as do its trends. It had no case like this one, so this counts as unchecked.", "On 23 measured adiabatic ionisation energies of transition metals' compounds (small oxides, carbonyls, Cp compounds and three monofluorides), ωB97M-V is off by a mean of 0.22 eV (2.9%), which passes the limit of 5% that was set beforehand, as do its trends. It had no case like this one, so this counts as unchecked.", "On 36 measured adiabatic electron affinities of transition metals' compounds (mostly oxides and carbonyls, with only two halides), ωB97M-V is off by a mean of 0.20 eV (9.8%), which passes the limit of 12% that was set beforehand, as do its trends. It had no case like this one, so this counts as unchecked.", "On 14 measured vertical detachment energies (two thirds of them of metal halides' closed-shell anions), ωB97M-V is off by a mean of 0.13 eV (2.7%), but that is too few to judge. It gave no value for 1 more. Its mean signed error is -2.0%, and its largest is 0.22 eV. Its differences between related molecules are 17% off, and 5 of the 5 that are clearly not zero have the right sign. The other methods' mean errors are PBE0-D3(BJ) 11.1% on 14, r²SCAN-D4 15.0% on 14, B2GP-PLYP-D3(BJ) 5.4% on 14, CCSD(T) 1.2% on 14.", "On 16 measured thresholds of dissociative ionisation (of halomethanes, three hydrides and three carbonyls), ωB97M-V is off by a mean of 0.25 eV (2.1%), which passes the limit of 3% that was set beforehand, as do its trends. It had no case like this one, so this counts as unchecked.", "Vertical affinities and the other thresholds have no check of their own."], "check_of_the_search": "120 of these molecules, of up to 25 atoms, were drawn at random and calculated again from other starts, with twice the search. Of 63 main-group ones, 59 kept their ionisation energies and adiabatic affinity within 0.05 eV (about 0.5% of an ionisation energy), and in 1 a value changed by over 0.2 eV or only one search found the ion. Of 57 with a transition metal, 54 kept their ionisation energies and adiabatic affinity within 0.05 eV (about 0.5% of an ionisation energy), and in none a value changed by over 0.2 eV or only one search found the ion.", "check_in_a_second_code": "Psi4 1.11 repeated ωB97M-V's single points for 56 small molecules drawn at random, from its own first guess and with no search for the electronic state. Of 99 adiabatic ionisation energies and affinities, 88 agree within 0.02 eV (about 0.2% of an ionisation energy, or 1% of an affinity), and 9 differ by over 0.1 eV. In 8 of those Psi4's total energies are the higher, as they would be if it stopped in a higher state. The median difference is 0.3 meV. ", "doubts": ["Some of these results are doubtful; see the notes after them."], "ionisation": {"vertical_ionisation_energy": {"eV": {"ωB97M-V": 11.0, "PBE0-D3(BJ)": 10.55, "r²SCAN-D4": 10.19, "B2GP-PLYP-D3(BJ)": 11.13}, "agreement": "They agree on its sign, and span 0.94 eV (9% of ωB97M-V's).", "of_which_eV": {"spin–orbit": -0.01}}, "adiabatic_ionisation_energy": {"eV": {"ωB97M-V": 10.1, "PBE0-D3(BJ)": 9.92, "r²SCAN-D4": 9.78, "B2GP-PLYP-D3(BJ)": 10.15}, "agreement": "They agree on its sign, and span 0.37 eV (4% of ωB97M-V's).", "of_which_eV": {"zero-point": -0.09, "spin–orbit": 0.0}}, "the_ion's_relaxation_from_the_neutral's_structure_in_ωB97M-V_eV": -0.82, "the_orbital_that_is_emptied_in_ωB97M-V": {"percent_on": {"O 2p": 46, "Cl 3p": 19, "C 2p": 16, "H 1s": 14}, "rms_radius_Å": 2.1, "without_that_electron_it_is_a": "doublet"}}, "attachment": {"vertical_electron_affinity": {"eV": {"ωB97M-V": 0.24, "PBE0-D3(BJ)": 0.26, "r²SCAN-D4": 0.26, "B2GP-PLYP-D3(BJ)": 0.06}, "agreement": "They agree on its sign, and span 0.20 eV (83% of ωB97M-V's).", "of_which_eV": {"spin–orbit": 0.01}}, "adiabatic_electron_affinity": {"eV": {"ωB97M-V": 1.02, "PBE0-D3(BJ)": 0.94, "r²SCAN-D4": 0.92, "B2GP-PLYP-D3(BJ)": 0.86}, "agreement": "They agree on its sign, and span 0.16 eV (16% of ωB97M-V's).", "of_which_eV": {"zero-point": 0.04, "spin–orbit": 0.0}}, "anion's_vertical_detachment_energy": {"eV": {"ωB97M-V": 1.9, "PBE0-D3(BJ)": 1.84, "r²SCAN-D4": 1.76, "B2GP-PLYP-D3(BJ)": 1.74}, "agreement": "They agree on its sign, and span 0.16 eV (8% of ωB97M-V's).", "of_which_eV": {"spin–orbit": 0.0}}, "the_ion's_relaxation_from_the_neutral's_structure_in_ωB97M-V_eV": -0.75, "the_extra_electron's_orbital_in_the_relaxed_anion_in_ωB97M-V": {"percent_on": {"Zr 4d": 69, "Zr 5s": 13, "Cl 3p": 10, "beyond the free atoms' filled and partly filled shells": 7}, "rms_radius_Å": 1.7, "without_that_electron_it_is_a": "singlet"}}, "breaking": {"a_threshold_is": "The least energy that an electron has to bring, for two parts at rest in their lowest forms. An ion can appear later than that, since no barrier or rate of breaking is calculated, and attachment happens only at the molecule's resonances, which aren't calculated either. A negative threshold means that the step gives out energy. To break a bond into neutrals or an ion pair, an electron usually has to excite the molecule first, which can take several eV more than the energy given. Only the breaks that are listed were calculated, and another, such as one within a ligand or the loss of H2 or HX, may need less.", "breaks": [{"parts": [{"species": "ZrCl2(OiPr)", "name": "dichloro(isopropoxo)zirconium", "spins": {"ZrCl2(OiPr)": "doublet", "ZrCl2(OiPr)⁺": "singlet", "ZrCl2(OiPr)⁻": "singlet"}, "in_ωB97M-V_eV": {"adiabatic ionisation energy": 7.01, "adiabatic electron affinity": 0.94}}, {"species": "Cl", "name": "chlorine atom", "spins": {"Cl": "doublet", "Cl⁺": "triplet", "Cl⁻": "singlet"}, "in_ωB97M-V_eV": {"adiabatic ionisation energy": 12.99, "adiabatic electron affinity": 3.59}}], "thresholds": [{"bond dissociation energy at 0 K": "ZrCl3(OiPr) → ZrCl2(OiPr) + Cl", "eV": {"ωB97M-V": 5.0, "PBE0-D3(BJ)": 4.98, "r²SCAN-D4": 5.04, "B2GP-PLYP-D3(BJ)": 5.06}, "agreement": "They agree on its sign, and span 0.08 eV (2% of ωB97M-V's).", "of_which_eV": {"zero-point": -0.05, "spin–orbit": -0.04}}, {"dissociative ionisation": "e⁻ + ZrCl3(OiPr) → ZrCl2(OiPr)⁺ + Cl + 2 e⁻", "eV": {"ωB97M-V": 12.0, "PBE0-D3(BJ)": 11.92, "r²SCAN-D4": 11.95, "B2GP-PLYP-D3(BJ)": 11.99}, "agreement": "They agree on its sign, and span 0.08 eV (1% of ωB97M-V's).", "of_which_eV": {"zero-point": -0.03, "spin–orbit": -0.04}, "dissociation_energy_of_ZrCl3(OiPr)⁺_into_these_in_ωB97M-V_eV": 1.91}, {"dissociative ionisation": "e⁻ + ZrCl3(OiPr) → ZrCl2(OiPr) + Cl⁺ + 2 e⁻", "eV": {"ωB97M-V": 17.98, "PBE0-D3(BJ)": 17.95, "r²SCAN-D4": 18.07, "B2GP-PLYP-D3(BJ)": 17.95}, "agreement": "They agree on its sign, and span 0.12 eV (1% of ωB97M-V's).", "of_which_eV": {"zero-point": -0.05, "spin–orbit": -0.01}, "dissociation_energy_of_ZrCl3(OiPr)⁺_into_these_in_ωB97M-V_eV": 7.89}, {"dissociative attachment": "e⁻ + ZrCl3(OiPr) → ZrCl2(OiPr)⁻ + Cl", "eV": {"ωB97M-V": 4.05, "PBE0-D3(BJ)": 4.2, "r²SCAN-D4": 4.31, "B2GP-PLYP-D3(BJ)": 4.17}, "agreement": "They agree on its sign, and span 0.26 eV (6% of ωB97M-V's).", "of_which_eV": {"zero-point": -0.08, "spin–orbit": -0.04}, "dissociation_energy_of_ZrCl3(OiPr)⁻_into_these_in_ωB97M-V_eV": 5.08}, {"dissociative attachment": "e⁻ + ZrCl3(OiPr) → ZrCl2(OiPr) + Cl⁻", "eV": {"ωB97M-V": 1.41, "PBE0-D3(BJ)": 1.46, "r²SCAN-D4": 1.47, "B2GP-PLYP-D3(BJ)": 1.55}, "agreement": "They agree on its sign, and span 0.14 eV (10% of ωB97M-V's).", "of_which_eV": {"zero-point": -0.05, "spin–orbit": 0.0}, "dissociation_energy_of_ZrCl3(OiPr)⁻_into_these_in_ωB97M-V_eV": 2.43}, {"ion pair": "e⁻ + ZrCl3(OiPr) → ZrCl2(OiPr)⁺ + Cl⁻ + e⁻", "eV": {"ωB97M-V": 8.42, "PBE0-D3(BJ)": 8.4, "r²SCAN-D4": 8.38, "B2GP-PLYP-D3(BJ)": 8.48}, "agreement": "They agree on its sign, and span 0.10 eV (1% of ωB97M-V's).", "of_which_eV": {"zero-point": -0.03, "spin–orbit": 0.0}}]}, {"parts": [{"species": "ZrCl3", "name": "zirconium trichloride", "spins": {"ZrCl3": "doublet", "ZrCl3⁺": "singlet", "ZrCl3⁻": "singlet"}, "in_ωB97M-V_eV": {"adiabatic ionisation energy": 7.89, "adiabatic electron affinity": 1.42}}, {"species": "OiPr", "name": "isopropoxyl radical", "spins": {"OiPr": "doublet", "OiPr⁺": "singlet", "OiPr⁻": "singlet"}, "in_ωB97M-V_eV": {"adiabatic ionisation energy, to OiPr⁺ (rearranged)": 5.56, "adiabatic electron affinity": 1.72}, "notes": ["OiPr⁺ has 1 stretched or broken C–H bond (1.89 Å) and 1 new O–H contact at a bonding distance (0.98 Å).", "In the search's def2-SVP, the lowest form with the neutral's bonds is a triplet 4.2 eV higher, which may not be a minimum."]}], "thresholds": [{"bond dissociation energy at 0 K": "ZrCl3(OiPr) → ZrCl3 + OiPr", "eV": {"ωB97M-V": 5.06, "PBE0-D3(BJ)": 4.95, "r²SCAN-D4": 4.95, "B2GP-PLYP-D3(BJ)": 5.26}, "agreement": "They agree on its sign, and span 0.31 eV (6% of ωB97M-V's).", "of_which_eV": {"zero-point": -0.11, "spin–orbit": 0.0}}, {"dissociative ionisation": "e⁻ + ZrCl3(OiPr) → ZrCl3⁺ + OiPr + 2 e⁻", "eV": {"ωB97M-V": 12.95, "PBE0-D3(BJ)": 12.77, "r²SCAN-D4": 12.72, "B2GP-PLYP-D3(BJ)": 13.08}, "agreement": "They agree on its sign, and span 0.36 eV (3% of ωB97M-V's).", "of_which_eV": {"zero-point": -0.09, "spin–orbit": 0.0}, "dissociation_energy_of_ZrCl3(OiPr)⁺_into_these_in_ωB97M-V_eV": 2.86}, {"dissociative ionisation": "e⁻ + ZrCl3(OiPr) → ZrCl3 + OiPr⁺ (rearranged) + 2 e⁻", "eV": {"ωB97M-V": 10.62, "PBE0-D3(BJ)": 10.61, "r²SCAN-D4": 10.63, "B2GP-PLYP-D3(BJ)": 10.85}, "agreement": "They agree on its sign, and span 0.24 eV (2% of ωB97M-V's).", "of_which_eV": {"zero-point": -0.06, "spin–orbit": 0.0}, "dissociation_energy_of_ZrCl3(OiPr)⁺_into_these_in_ωB97M-V_eV": 0.53}, {"dissociative attachment": "e⁻ + ZrCl3(OiPr) → ZrCl3⁻ + OiPr", "eV": {"ωB97M-V": 3.64, "PBE0-D3(BJ)": 3.67, "r²SCAN-D4": 3.66, "B2GP-PLYP-D3(BJ)": 3.96}, "agreement": "They agree on its sign, and span 0.32 eV (9% of ωB97M-V's).", "of_which_eV": {"zero-point": -0.13, "spin–orbit": 0.0}, "dissociation_energy_of_ZrCl3(OiPr)⁻_into_these_in_ωB97M-V_eV": 4.67}, {"dissociative attachment": "e⁻ + ZrCl3(OiPr) → ZrCl3 + OiPr⁻", "eV": {"ωB97M-V": 3.34, "PBE0-D3(BJ)": 3.33, "r²SCAN-D4": 3.28, "B2GP-PLYP-D3(BJ)": 3.48}, "agreement": "They agree on its sign, and span 0.20 eV (6% of ωB97M-V's).", "of_which_eV": {"zero-point": -0.16, "spin–orbit": 0.0}, "dissociation_energy_of_ZrCl3(OiPr)⁻_into_these_in_ωB97M-V_eV": 4.36}, {"ion pair": "e⁻ + ZrCl3(OiPr) → ZrCl3⁻ + OiPr⁺ (rearranged) + e⁻", "eV": {"ωB97M-V": 9.21, "PBE0-D3(BJ)": 9.32, "r²SCAN-D4": 9.35, "B2GP-PLYP-D3(BJ)": 9.55}, "agreement": "They agree on its sign, and span 0.34 eV (4% of ωB97M-V's).", "of_which_eV": {"zero-point": -0.08, "spin–orbit": 0.0}}]}], "notes": ["In ωB97M-V the lowest dissociative ionisation here is e⁻ + ZrCl3(OiPr) → ZrCl3 + OiPr⁺ (rearranged) + 2 e⁻, at 10.62 eV. It's the lowest in the other methods too.", "Of the thresholds given, the lowest whose ion keeps its own bonds is e⁻ + ZrCl3(OiPr) → ZrCl2(OiPr)⁺ + Cl + 2 e⁻, at 12.00 eV.", "In ωB97M-V the lowest dissociative attachment here is e⁻ + ZrCl3(OiPr) → ZrCl2(OiPr) + Cl⁻, at 1.41 eV. It's the lowest in the other methods too."]}, "structures": [{"species": "ZrCl3(OiPr)", "spin": "singlet", "in_ωB97X-D3(BJ)": {"parts": [{"part": "Zr", "count": 1, "Hirshfeld_charge_e": 0.68}, {"part": "Cl", "count": 3, "distances_Å": {"Zr–Cl": 2.342}, "Hirshfeld_charge_e": -0.2}, {"part": "OiPr", "count": 1, "distances_Å": {"Zr–O": 1.862}, "Hirshfeld_charge_e": -0.07}], "angles_degrees": {"Cl–Zr–Cl": [110, 111], "Cl–Zr–O": [108, 109]}, "zero_point_energy_eV": 2.792, "atoms_Å": "Zr 0.000 0.000 0.000; Cl 2.103 0.763 0.695; Cl -0.001 -0.460 -2.296; Cl -1.667 1.560 0.521; C -0.418 -3.950 0.517; C -0.770 -2.827 1.482; C -2.250 -2.768 1.828; O -0.382 -1.584 0.901; H 0.658 -3.940 0.284; H -0.668 -4.927 0.960; H -0.981 -3.837 -0.422; H -0.178 -2.934 2.407; H -2.563 -3.696 2.331; H -2.852 -2.649 0.913; H -2.460 -1.921 2.498"}}, {"species": "ZrCl3(OiPr)⁺", "spin": "doublet", "⟨S²⟩_in_ωB97M-V": 0.76, "starts_relaxed": {"by the learned potential": 24, "by DFT": 3}, "in_ωB97X-D3(BJ)": {"parts": [{"part": "Zr", "count": 1, "Hirshfeld_charge_e": 0.76, "Hirshfeld_spin": 0.01}, {"part": "Cl", "count": 3, "distances_Å": {"Zr–Cl": 2.283}, "Hirshfeld_charge_e": -0.09, "Hirshfeld_spin": 0.0}, {"part": "OiPr", "count": 1, "distances_Å": {"Zr–O": 2.077}, "Hirshfeld_charge_e": 0.51, "Hirshfeld_spin": 0.96}], "angles_degrees": {"Cl–Zr–Cl": [112, 113, 114], "Cl–Zr–O": [101, 105, 110]}, "zero_point_energy_eV": 2.698, "atoms_Å": "Zr 0.000 0.000 0.000; Cl 2.092 0.912 -0.045; Cl -0.708 -0.757 -2.044; Cl -1.561 1.321 1.020; C -0.254 -3.997 0.389; C -0.754 -2.790 1.438; C -2.242 -2.572 1.337; O 0.024 -1.762 1.099; H 0.827 -4.132 0.501; H -0.827 -4.868 0.732; H -0.542 -3.661 -0.616; H -0.382 -3.252 2.379; H -2.789 -3.489 1.597; H -2.534 -2.262 0.320; H -2.537 -1.779 2.045"}}, {"species": "ZrCl3(OiPr)⁻", "spin": "doublet", "⟨S²⟩_in_ωB97M-V": 0.75, "starts_relaxed": {"by the learned potential": 24, "by DFT": 3}, "in_ωB97X-D3(BJ)": {"parts": [{"part": "Zr", "count": 1, "Hirshfeld_charge_e": 0.4, "Hirshfeld_spin": 0.84}, {"part": "Cl", "count": 2, "distances_Å": {"Zr–Cl": 2.448}, "Hirshfeld_charge_e": -0.36, "Hirshfeld_spin": 0.04}, {"part": "Cl", "count": 1, "distances_Å": {"Zr–Cl": 2.46}, "Hirshfeld_charge_e": -0.36, "Hirshfeld_spin": 0.04}, {"part": "OiPr", "count": 1, "distances_Å": {"Zr–O": 1.955}, "Hirshfeld_charge_e": -0.31, "Hirshfeld_spin": 0.04}], "angles_degrees": {"Cl–Zr–Cl": [96, 99, 137], "Cl–Zr–O": [96, 101, 135]}, "zero_point_energy_eV": 2.752, "atoms_Å": "Zr 0.000 0.000 0.000; Cl 2.109 1.041 0.678; Cl -0.985 -0.888 -2.072; Cl -1.468 1.964 0.150; C -0.305 -4.018 0.371; C -0.567 -2.869 1.345; C -2.062 -2.579 1.487; O 0.116 -1.727 0.910; H 0.777 -4.209 0.294; H -0.805 -4.946 0.701; H -0.676 -3.745 -0.630; H -0.169 -3.153 2.342; H -2.606 -3.457 1.876; H -2.486 -2.310 0.505; H -2.224 -1.732 2.173"}}], "notes_on_the_results": {"doubts": ["The methods disagree on the spin of ZrCl3⁻: the triplet is lower in PBE0-D3(BJ), by up to 0.02 eV. The relaxed ZrCl3⁻ is taken as the singlet in every method.", "In the reference determinant of B2GP-PLYP-D3(BJ), ZrCl3⁻ is a mixture of spins (⟨S²⟩ is 0.62, against 0.00 for a pure singlet), which makes B2GP-PLYP-D3(BJ) less sure."]}, "run_times": ["ωB97X-D3(BJ) relaxations of a neutral species, with its vibrations, and its single points in four functionals and with spin–orbit coupling, and its ions at that structure, its Hartree–Fock orbitals and its dipole in small fields, in PySCF, 2 runs (14 to 15 atoms): 1,165 to 1,598 s each on 8 vCPUs (Intel Xeon).", "search over the ions' shapes, conformers and spins, with the learned potential OrbMol-v2, 4 runs (4 to 15 atoms): 20 to 86 s each on 4 vCPUs (AMD EPYC).", "ωB97X-D3(BJ) relaxations of a cation, with its vibrations, and its single points in four functionals and with spin–orbit coupling, in PySCF, 2 runs (14 to 15 atoms): 562 to 1,455 s each on 8 vCPUs (AMD EPYC).", "ωB97X-D3(BJ) relaxations of an anion, with its vibrations, and its single points in four functionals and with spin–orbit coupling, in PySCF, 2 runs (14 to 15 atoms): 1,140 to 2,510 s each on 8 vCPUs (AMD EPYC, Intel Xeon).", "ωB97X-D3(BJ) relaxations of a neutral species, with its vibrations, and its single points in four functionals and with spin–orbit coupling, and its ions at that structure, its Hartree–Fock orbitals and its dipole in small fields, in PySCF, 3 runs (1 to 11 atoms): 20 to 657 s each on 4 vCPUs (AMD EPYC).", "ωB97X-D3(BJ) relaxations of a cation, with its vibrations, and its single points in four functionals and with spin–orbit coupling, in PySCF, 3 runs (1 to 11 atoms): 14 to 291 s each on 4 vCPUs (AMD EPYC).", "ωB97X-D3(BJ) relaxations of an anion, with its vibrations, and its single points in four functionals and with spin–orbit coupling, in PySCF, 3 runs (1 to 11 atoms): 13 to 1,141 s each on 4 vCPUs (AMD EPYC)."]}